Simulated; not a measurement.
{"formula": "Ca2LaCuSe4", "space_group": "Cmcm", "property": "band gap", "method": {"name": "HSE06, without phonons or spin–orbit coupling, but for the values that name the coupling", "program": "dft", "known_error": "In our tests on 80 compounds of Cu or Ag, HSE06 missed the measured gap by 0.35 eV on average, and was usually too narrow."}, "notes": ["Coordinates of k are in the reciprocal axes of the conventional cell."], "structure": {"cell": {"a": 4.103, "b": 13.42, "c": 14.256}, "sites": [["Ca", "8f", 0, 0.3685, 0.0605], ["La", "4c", 0, 0.1148, 0.25], ["Cu", "4c", 0, 0.8475, 0.25], ["Se", "4a", 0, 0, 0], ["Se", "4c", 0, 0.4493, 0.25], ["Se", "8f", 0, 0.2771, 0.625]], "relaxed_in": "r²SCAN+rVV10", "starting_structure": "a calculated one from the Alexandria database"}, "values": {"band_gap_eV": 1.64, "gap_type": "indirect", "valence_top_at": "Γ", "conduction_bottom_at": "zone-boundary point k = (0, 1, 0)", "least_direct_gap_eV": 2.09, "least_direct_gap_at": "zone-boundary point k = (0, 1, 0)", "band_gap_with_spin_orbit_eV": 1.61}, "ground_state": {"method": "r²SCAN+rVV10", "program": "dft", "energy_above_hull_meV_per_atom": 37, "band_gap_eV": 1.21, "magnetic_order": "none"}, "notes_on_the_results": {"notes": ["The gap with spin–orbit coupling is HSE06's, less the 0.03 eV that the coupling takes from the gap in r²SCAN on this structure."]}, "run_times": {"this_property": ["HSE06 single point with band energies (16 atoms, 40 k-points, bands at 2 k-points): 40 s on 32 vCPUs (AMD EPYC).", "r²SCAN single point, 2 runs (16 atoms): 16 s (24 k-points) and 31 s (96 k-points) on 4 vCPUs (AMD EPYC).", "r²SCAN single point with band energies (16 atoms, 24 k-points, bands at 60 k-points): 17 s on 16 vCPUs (AMD EPYC).", "r²SCAN single point with band energies (16 atoms, 24 k-points, bands at 10 k-points): 27 s on 4 vCPUs (AMD EPYC).", "r²SCAN+SOC single point with band energies (16 atoms, 24 k-points, with a search for the band edges over many further k-points): 37 s on 16 vCPUs (AMD EPYC).", "Together these used 41 vCPU-minutes.", "Of these, the runs added for a study of the band edges with spin–orbit coupling (methods run: r²SCAN, r²SCAN+SOC) used 19 vCPU-minutes.", "A calculation may also rest on runs that weren't added for it."]}}